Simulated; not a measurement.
{"formula": "BaMnO3", "space_group": "P6_3mc", "property": "the optical frequencies, with the atoms that move in each", "method": {"name": "lattice dynamics at Γ, starting from the crystal as relaxed in BLYP", "program": "our DFT code", "run_in": "BLYP", "as_run": ["Our DFT code calculated the vibrations at Γ by perturbation theory in BLYP, for the relaxed crystal, in its magnetic order and averaged over that order's domains."], "in_general": "The harmonic frequencies at the zone centre of the primitive cell are calculated in the ground state's own method and magnetic order, for a metal or an insulator. They leave out the longitudinal shift, anharmonicity and the rest of the zone, so they can't show that a crystal is stable. Against 15 or more crystals' measurements, r²SCAN's and HSE06's highest frequency was typically 2 or 3% off, more if soft. Our DFT code gives the force constants, or VASP the forces on displaced atoms, from which our own scripts take them. The scripts impose the crystal's symmetry and the acoustic sum rule, and find the modes."}, "notes": ["Our DFT code calculated the vibrations at Γ by perturbation theory in BLYP, for the relaxed crystal, in its magnetic order and averaged over that order's domains."], "structure": {"cell": {"a": 5.861, "c": 4.921}, "sites": [["Ba", "2b", "1/3", "2/3", 0], ["Mn", "2a", 0, 0, 0.1829], ["O", "6c", 0.1463, 0.8537, 0.4301]], "relaxed_in": "BLYP", "starting_structure": "a calculated one from the Materials Project"}, "values": {"lowest_optical_vibration_at_Γ_in_cm⁻¹": 60, "highest_vibration_at_Γ_without_the_longitudinal_shift_in_cm⁻¹": 632}, "notes_on_the_results": {"notes": ["Optical vibrations at Γ in cm⁻¹, each with the element that has the largest share of its kinetic energy: 60 (43% Ba), 73 (100% O), 78 (100% Ba), 101 (×2, 100% Ba), 111 (×2, 43% Ba), 217 (×2, 99% Mn), 219 (100% O), 308 (×2, 100% O), 327 (54% O), 356 (74% Mn), 368 (×2, 100% O), 369 (×2, 90% O), 381 (×2, 98% O), 492 (×2, 100% O), 520 (100% O), 555 (×2, 60% O), 598 (74% O), 632 (100% O). In a polar crystal these are the transverse frequencies.", "Each element's frequency in cm⁻¹, if one of its atoms moved in every primitive cell, all in step, with the other atoms held, as a root mean square over sites and directions: Ba 82, Mn 320 and O 404. The root mean square of all the frequencies at Γ, with the three acoustic ones as zero, is 346 cm⁻¹."]}, "run_times": {"this_calculation": ["Our DFT code, BLYP DFPT Γ-point phonons with their ground state (20 atoms, 48 k-points, spin-polarised): 5.1 min on 16 vCPUs (AMD EPYC)."]}}